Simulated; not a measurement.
{"material": "amorphous Si₅₃B₄₇ oxynitride with 25% N", "nominal_atomic_percent": {"B": 18.3, "N": 15.27, "O": 45.8, "Si": 20.63}, "how_its_cells_were_made": "The learned potential PET-MAD-S 1.6 cooled 6 melts of about 101 atoms (starting temperature 3900 to 4500 K) at 110 to 120 K/ps, with its pressure corrected to DFT's, to 45% of their starting temperature, and then to 300 K in a few ps. VASP, in r²SCAN+rVV10 without spin, then relaxed each glass's atoms and volume at 0 K. Springs kept the hot anions from pairing. So fast a quench leaves more disorder than a real glass has, and the composition may really crystallise or unmix.", "caution": "Some of these results are doubtful; see the notes after them.", "cell": "Number 6 of 6. One cell's values scatter about the glass's.", "atoms_in_the_cell": {"B": 18, "N": 16, "O": 45, "Si": 21}, "structure": {"method": "A learned potential's quench, last relaxed in r²SCAN+rVV10 by our DFT code.", "cubic_cell_side_angstrom": 10.629, "positions_angstrom": {"B": [[3.62, 0.99, 4.53], [5.85, 5.19, 4.12], [1.34, 7.78, 8.93], [8.65, 7.72, 3.74], [0.84, 6.86, 0.47], [6.33, 3.91, 9.87], [2.03, 0.21, 0.83], [1.01, 6.87, 6.75], [9.49, 3.16, 1.23], [9.82, 8.0, 7.91], [2.38, 6.36, 4.53], [1.75, 4.84, 0.85], [7.43, 5.0, 6.0], [0.97, 2.68, 7.13], [9.68, 1.17, 6.91], [10.22, 9.46, 9.75], [10.62, 2.32, 4.08], [5.2, 1.7, 6.38]], "N": [[2.0, 7.38, 7.67], [6.29, 2.44, 9.37], [2.95, 10.42, 4.03], [5.53, 4.6, 8.87], [0.16, 8.62, 8.81], [4.96, 2.43, 1.23], [9.12, 8.2, 5.03], [7.33, 5.83, 7.22], [4.87, 0.91, 5.24], [10.24, 6.79, 7.25], [7.45, 0.61, 3.84], [1.18, 6.71, 5.32], [1.26, 5.98, 1.58], [9.57, 10.25, 10.52], [9.74, 6.88, 3.22], [6.58, 1.47, 6.68]], "O": [[5.03, 8.88, 3.44], [9.3, 10.62, 6.36], [2.4, 10.11, 10.35], [7.55, 8.12, 3.11], [4.37, 2.52, 7.14], [0.5, 1.07, 3.81], [3.0, 7.35, 3.81], [3.54, 2.87, 9.61], [3.78, 8.59, 5.86], [9.31, 2.49, 4.4], [0.77, 9.03, 3.99], [9.26, 2.05, 1.95], [10.09, 6.94, 0.49], [3.78, 9.31, 8.29], [7.19, 8.93, 0.32], [5.29, 4.62, 2.98], [2.35, 1.53, 0.96], [8.6, 8.54, 7.66], [9.56, 4.66, 8.56], [2.8, 4.07, 1.27], [3.08, 2.28, 4.42], [4.8, 0.38, 10.1], [0.27, 1.67, 6.52], [6.47, 4.52, 5.15], [7.17, 0.81, 0.77], [9.72, 2.97, 10.52], [7.21, 3.1, 2.81], [2.83, 5.05, 4.53], [8.91, 1.85, 7.84], [1.14, 4.55, 10.27], [6.65, 4.27, 0.51], [1.72, 7.32, 10.15], [9.53, 4.47, 1.75], [5.84, 7.04, 1.58], [6.48, 6.92, 9.58], [0.83, 2.84, 8.46], [5.83, 6.54, 4.22], [8.8, 4.72, 5.88], [1.36, 10.18, 1.8], [7.36, 0.06, 8.97], [4.56, 8.48, 10.6], [0.8, 3.44, 3.99], [4.74, 6.88, 7.57], [1.8, 3.5, 6.42], [6.88, 9.55, 5.87]], "Si": [[5.82, 1.4, 0.15], [7.35, 1.45, 8.15], [1.34, 10.42, 3.42], [8.24, 1.93, 3.29], [6.0, 6.14, 8.25], [3.38, 2.71, 0.61], [6.01, 3.62, 1.94], [10.16, 5.95, 1.88], [6.56, 0.41, 5.17], [9.07, 5.54, 7.29], [3.64, 8.82, 4.28], [10.61, 3.77, 9.44], [4.74, 3.12, 8.57], [2.18, 3.56, 4.82], [3.6, 8.0, 7.34], [8.43, 9.25, 6.18], [3.88, 9.71, 9.84], [6.02, 7.66, 3.07], [0.03, 7.67, 4.46], [6.03, 7.84, 0.19], [7.92, 10.29, 10.48]]}}, "density": {"method": "The volume that VASP's r²SCAN+rVV10 gave after the learned potential's quench.", "known_error": "It was 4% from the measured density (root mean square) in 45 oxide glasses and dense films.", "g_per_cm3": 2.39}, "thermal_conductivity": {"method": "Calculated by the harmonic theory of Allen and Feldman, in r²SCAN+rVV10 without spin, by our plane-wave PAW DFT code. That relaxed the cell's atoms again at its volume, to 0.003 eV/Å, and found its force constants by perturbation theory, at 500 eV and Γ. They were interpolated to 4×4×4 wavevectors, with the long-ranged forces of the Born charges. A mode's diffusivity sums its couplings to the others by the heat flux, and we gave that sum's delta function a Gaussian's standard deviation of 1.8 meV, which is four spacings of the lower half of the modes. The modes have Bose–Einstein statistics, and the structure is frozen at every temperature. Anharmonicity, the long free paths of sound waves, any electrons' heat and a film's interfaces are left out.", "known_error": "It usually reads low, and it failed its check on films. For about 55 bulk oxide glasses at room temperature, it gave a median 0.8 of the measured value, and 0.65 to 1.1 for eight in ten. About a quarter of those were measured as diffusivities, which we multiplied by our own heat capacities. For 19 oxide and nitride films the median was 0.8 too, but that range was 0.5 to 1.6, and it predicted the changes between one laboratory's films no better than assuming none. In–Zn and In–Ga–Zn oxides read 0.45 to 0.75, and no oxide of Hf or Zr could be checked. Other temperatures are nearly unchecked, and the cold values can be much lower still, as Si₃N₄'s was at 100 K.", "at_300_k_w_per_m_k": 0.873, "along_x_y_and_z_at_300_k_w_per_m_k": [0.796, 0.867, 0.955], "by_temperature_w_per_m_k": {"100 K": 0.395, "150 K": 0.567, "200 K": 0.696, "250 K": 0.795, "300 K": 0.873, "400 K": 0.986, "500 K": 1.06, "600 K": 1.11}}, "dielectric_response": {"method": "Perturbation theory in r²SCAN+rVV10 by our DFT code, on a shifted 2×2×2 mesh, with the ions' part from the harmonic modes at Γ. One soft mode can dominate that part in a cell.", "known_error": "These weren't themselves checked against measurements. In 356 oxide cells both constants were a median 2% above those of a method in VASP, whose static constant erred by about 25% against measured oxides. That one was 1.6 to 1.8 times too high for five of nine films with much La or Zr, and only 0.4 to 0.6 of the four highest measured constants, those of Nb₂O₅, SrTa₂O₆, LaLuO₃ and a bismuth borate.", "electronic_dielectric_constant": 2.63, "static_dielectric_constant": 4.64, "mean_born_charges_e": {"B": 2.1, "N": -1.94, "O": -1.69, "Si": 3.29}}, "notes_on_the_results": {"caution": ["In this cell, as last relaxed in r²SCAN+rVV10 by our DFT code, boron has only two neighbours within 2 Å at 1 of 18 sites. The learned potential's fast quench often leaves such atoms, which a real glass needn't have. In r²SCAN+rVV10, cells with them typically have a harmonic mode at 1,800 to 2,100 cm⁻¹, which cells without them lack."]}, "run_times": ["r²SCAN+rVV10 relaxation, perturbation theory with a field and Allen–Feldman sums in our DFT code (100 atoms): 354 s on 16 vCPUs (AMD EPYC)."]}